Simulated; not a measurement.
{"formula": "KSrBiHfO6", "space_group": "F-43m", "property": "effective masses", "method": {"name": "r²SCAN without spin–orbit coupling or phonons, as the bare bands' conductivity masses, averaged over each edge's carriers at 300 K", "program": "The DFT code and BoltzTraP2 26.3.1", "known_error": "In our tests against HSE06 with spin–orbit coupling, r²SCAN's mean masses were 8% off for the electrons of 12 semiconductors and 13% off for the holes of nine, which were mostly too light."}, "notes": ["The distance to the next band is the least at one k-point, among the states within 0.1 eV of the edge.", "Spin–orbit coupling on its heavy atoms can change the masses markedly.", "The remaining notes are on the crystal's structure and ground state.", "The gap in r²SCAN is typically 20 to 30% too narrow, by our tests."], "structure": {"cell": {"a": 8.269}, "sites": [["K", "4a", 0, 0, 0], ["Sr", "4b", 0.5, 0.5, 0.5], ["Bi", "4c", 0.25, 0.25, 0.25], ["Hf", "4d", 0.75, 0.75, 0.75], ["O", "24g", 0.5011, 0.25, 0.25]], "relaxed_in": "r²SCAN", "starting_structure": "a calculated one from the Materials Project"}, "values": {"electron_mass_mₑ": 0.38, "electron_density_of_states_mass_mₑ": 0.78, "effective_density_of_conduction_states_at_300_K_per_cm3": 1.7e+19, "conduction_bottom_at": "X", "distance_to_the_next_conduction_band_eV": 4.08, "hole_mass_mₑ": 2.1, "hole_density_of_states_mass_mₑ": 7.1, "effective_density_of_valence_states_at_300_K_per_cm3": 4.8e+20, "valence_top_at": "Γ", "distance_to_the_next_valence_band_eV": 0.0}, "ground_state": {"method": "r²SCAN", "program": "dft", "energy_above_hull_meV_per_atom": 22, "magnetic_order": "none"}, "notes_on_the_results": {"notes": ["Three bands meet at the valence top, to within 5 meV."]}, "run_times": {"this_property": ["r²SCAN single point with band energies, 4 runs (10 atoms, 4×4×4 k-mesh): from 11 s (bands at 29 k-points) to 32 s (bands at 112 k-points) on 4 vCPUs (Intel Xeon), summing to 85 s.", "r²SCAN single point with band energies, 2 runs (10 atoms, 4×4×4 k-mesh, bands at 320 k-points): 9 to 19 s each on 16 vCPUs.", "BoltzTraP2, band interpolation and Boltzmann transport (10 atoms, 4 bands, 276 irreducible k-points): 9 s on 4 vCPUs (Intel Xeon).", "Together these used 14 vCPU-minutes."]}}